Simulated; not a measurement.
{"formula": "CaZn2F6", "space_group": "P-31m", "property": "effective masses", "method": {"name": "r²SCAN without spin–orbit coupling or phonons, as the bare bands' conductivity masses, averaged over each edge's carriers at 300 K", "program": "The DFT code and BoltzTraP2 26.3.1", "known_error": "We have no test on bands as narrow as its holes', whose masses depend strongly on the functional, and whose real carriers often hop as small polarons, while in our tests the electrons' masses of 12 semiconductors were 8% off HSE06's."}, "notes": ["A carrier's mass is the harmonic mean over directions.", "The distance to the next band is the least at one k-point, among the states within 0.1 eV of the edge.", "Coordinates of k are in the reciprocal axes of the conventional cell.", "The remaining notes are on the crystal's structure and ground state.", "The gap of a halide in r²SCAN is typically 25 to 35% too narrow, by our tests."], "structure": {"cell": {"a": 5.25, "c": 4.883}, "sites": [["Ca", "1a", 0, 0, 0], ["Zn", "2d", "1/3", "2/3", 0.5], ["F", "6k", 0.3516, 0, 0.2746]], "relaxed_in": "r²SCAN", "starting_structure": "a calculated one from the Alexandria database"}, "values": {"electron_mass_mₑ": 0.55, "electron_masses_by_direction_mₑ": {"in the ab plane": 0.53, "along c": 0.59}, "electron_density_of_states_mass_mₑ": 0.55, "effective_density_of_conduction_states_at_300_K_per_cm3": 1e+19, "conduction_bottom_at": "Γ", "distance_to_the_next_conduction_band_eV": 3.53, "hole_mass_mₑ": 5.4, "hole_masses_by_direction_mₑ": {"in the ab plane": 4.0, "along c": 19}, "hole_density_of_states_mass_mₑ": 8.4, "effective_density_of_valence_states_at_300_K_per_cm3": 6.1e+20, "valence_top_at": "near k = (0.66, −0.33, 0.1)", "distance_to_the_next_valence_band_eV": 0.0}, "ground_state": {"method": "r²SCAN", "program": "dft", "energy_above_hull_meV_per_atom": 17, "magnetic_order": "none"}, "run_times": {"this_property": ["r²SCAN single point with band energies, 3 runs (9 atoms, 96 k-points): from 4 s (bands at 37 k-points) to 10 s (bands at 70 k-points) on 4 vCPUs (AMD EPYC), summing to 19 s.", "r²SCAN single point with band energies, 3 runs (9 atoms, 96 k-points): from 3 s to 9 s (both of those: bands at 320 k-points) on 16 vCPUs (AMD EPYC), summing to 19 s.", "BoltzTraP2, band interpolation and Boltzmann transport (9 atoms, 5 bands, 301 irreducible k-points): 7 s on 4 vCPUs (AMD EPYC).", "Together these used 6.8 vCPU-minutes."]}}